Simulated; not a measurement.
{"formula": "CaV2O6", "space_group": "C2/m", "property": "barrier to an ion's migration", "of": {"ion": "Ca", "charge": 2, "mechanism": "interstitial", "path": "the easiest"}, "method": {"name": "r²SCAN in a supercell, on paths from nudged elastic bands in the learned potential PET-MAD", "program": "The DFT code, with UPET 0.3.1 and ASE 3.30 for the paths", "known_error": "For insulators' own interstitials we have compared only four barriers with measurements, and plain r²SCAN was 0.2 to 0.4 eV too low for F in three fluorites, and 0.06 for Ag in AgBr."}, "notes": ["The barrier is the least energy, above the lowest form of one isolated interstitial, at which the hops that were found join into an endless path. The energy to make the interstitial, its binding to other defects, and zero-point motion are left out.", "The supercell has 54 atoms and repeats every 8.8 Å, with the crystal's lattice held. The interstitial is made by adding Ca²⁺, against a uniform background charge, so no polaron goes with it.", "The potential's own figures and the hops' lengths come from structures that the learned potential PET-MAD relaxed and DFT didn't. The potential was trained on r²SCAN, and has no notion of charge.", "Within one search, any second potential only recalculates the energies, with no atom moved, and its figures aren't given here.", "The search follows a limited number of forms and hops, and can miss a lower path.", "Fixed settings of the search for hops, unless a run says otherwise: BFGS relaxes the defect's forms to 0.015 eV/Å or for 150 steps, whichever comes first. Each hop is first relaxed halfway along, in up to 5 of the roomiest ways past the atoms in between. Only hops that may bear on a barrier, and a few more, get a band, by one of those ways. Another way gets one only if its middle lies below that band's top, so a lower way can be missed. A band starts with 5 to 9 images between its ends, and has springs of 1 eV/Å² and the improved tangent. FIRE moves it to 0.3 eV/Å or for 25 steps, and then, with its top image climbing and looser limits for the others, to 0.04 eV/Å or for 80 steps. A band that passes a resting place is split there. A top image that hasn't settled is then moved on its own, by BFGS. A hop is given up if its ends relax to other places, if over 0.12 eV/Å is left on its top image, or if an atom jumps over 2.2 Å between images. In a larger cell BFGS relaxes each form and saddle to 0.01 eV/Å or for 110 steps, with a saddle kept from moving along its unstable mode, or along its band if none is found. It counts as lost there if its fastest atom's distance to one of its 4 nearest neighbours changes by over 0.3 Å. Any band still running 120 minutes into the search is stopped, and so is any relaxation at 180 minutes.", "Fixed settings of the denser bands in PET-MAD: up to 12 hops that still have no saddle, and may decide the easiest path or the barrier that was asked for, get such bands from two starts, and keep the lower. Those have 7 to 35 images between their ends, whatever number the run has set, and springs of 5 eV/Å². FIRE moves them whole for up to 250 steps, and only then do their top images climb, by BFGS. They are given up 220 minutes into the search, and in this potential the search's other two limits on time are 180 minutes longer than usual.", "Fixed settings of DFT's correction of a hop: it takes up to 10 quasi-Newton steps, which start from the potential's force constants and move no atom over 0.2 Å. They end once the next is predicted to change the energy by under 0.02 eV, or 0.06 after the last that is allowed, and that change is added. A saddle whose first forces reach 0.15 eV/Å (rms) is also tested by a step off it, if any step is left.", "The remaining notes are on the crystal's structure and ground state.", "A crystal with this formula and space group has been made, but this one began from another, predicted structure, and needn't have the same arrangement of atoms.", "In our tests on thirteen oxides of pentavalent V, the gap in r²SCAN was from 13% narrower than the measured one to 30% wider, and more often wider."], "caution": "Some of these results are doubtful; see the notes after them.", "structure": {"cell": {"a": 9.358, "b": 3.579, "c": 7.126, "beta": 111.8}, "sites": [["Ca", "2a", 0, 0, 0], ["V", "4i", 0.1883, 0, 0.6384], ["O", "4i", 0.0308, 0, 0.6928], ["O", "4i", 0.3026, 0, 0.4349], ["O", "4i", 0.3318, 0, 0.8645]], "relaxed_in": "r²SCAN", "starting_structure": "a calculated one from the Alexandria database"}, "values": {"barrier_eV": 0.82, "path_crosses_the_crystal": "along b", "hops_calculated_in_DFT": [{"between": "form A and form A", "length_Å": 2.02, "saddle_above_the_lowest_form_eV": 0.82}, {"between": "form A and form A", "atoms_move_by_Å": [2.48, 2.48], "saddle_above_the_lowest_form_eV": 0.94}, {"between": "form A and form B", "length_Å": 2.7, "direction": "in the ac plane", "saddle_above_the_lowest_form_eV": 0.97}], "energy_above_the_lowest_form_eV": {"form A": 0.0, "form B": 0.44}, "neighbours_of_the_moving_ion": {"at_the_limiting_saddle": "4 O at 2.13 to 2.23 Å, 2 more O at 2.70 Å and 2 V at 2.78 Å", "nearest_other_atom_there": "Ca at 3.16 Å", "nearest_O_there_had_they_not_moved": "1.69 to 2.55 Å"}, "by_the_learned_potential_alone": {"barrier_without_size_correction_eV": null, "energies_along_the_limiting_hop_without_size_correction_eV": [0.01, 0.14, 0.54, 0.83, 0.5, 0.12, 0.0], "limiting_hop_bows_by_Å": 0.0}}, "ground_state": {"method": "r²SCAN", "program": "dft", "energy_above_hull_meV_per_atom": 7, "magnetic_order": "none"}, "notes_on_the_results": {"notes": ["As the potential relaxes it in this supercell, without DFT, the interstitial can rest in several forms. Form A is at (0.78, 0.50, 0.07), with 7 O at 2.15 to 2.51 Å and 3 V at 2.76 to 2.90 Å. Form B, which is 0.23 eV higher, is at (0.02, 0.50, 0.43), with 7 O at 2.19 to 2.42 Å and 5 V at 2.88 to 3.02 Å.", "The barrier isn't corrected for the strain between the defect and its periodic copies, which is often worth 0.1 eV. The potential's correction, from a cell of 324 atoms (14.2 Å), wasn't applied, since the potential misses r²SCAN's energy for a form or saddle here by over 0.2 eV. The potential's own barrier is about the same in both cells, at 0.83 and 0.84 eV.", "On the potential's interstitial and saddle, r²SCAN found forces of 0.36 eV/Å (rms). Relaxing them in r²SCAN moved atoms by up to 0.07 Å. That took 1 step for the interstitial and 1 step for the saddle.", "Of 26 candidate hops, the potential has a finished band for 17. With no correction for the cell's size, it has the limiting hop's top at 0.83 eV. The lowest hops that this calculation left to the potential are one from form B to form B, of 1.25 Å in the ac plane, with its top at 0.49 eV; one from form B to form B, of 3.58 Å along b, at 3.07 eV. Those with no finished band include one from form A to form B, in which 2 atoms move, by 3.47 and 2.48 Å, whose roughly relaxed middle lies at 1.34 eV.", "Joining hops into one network in all three directions takes 0.97 eV, by a calculation that rests partly on structures which only the potential relaxed.", "The potential's own barrier has no value, since the interstitial's forms shift against each other by 0.39 eV between supercells of 54 and 324 atoms. Taken as they stand, its energies give 0.83 eV in this supercell.", "The remaining notes are on the crystal's structure and ground state.", "The crystal lies 7 meV per atom above another structure of this formula, one from the Materials Project in space group C2/m too but 14% larger in volume."]}, "run_times": {"this_property": ["The learned potential PET-MAD, relaxations and nudged elastic bands for an interstitial's hops, then single points of the smaller cell in PET-OMat (55 atoms, at least 17 paths, minima and saddles relaxed again with 325 atoms): 2.1 h on 16 vCPUs (AMD EPYC).", "The learned potential PET-MAD, finite-difference Hessian to precondition DFT's steps, 5 runs (55 atoms): 41 to 46 s each on 4 vCPUs (AMD EPYC), summing to 3.7 min.", "r²SCAN single point, 13 runs (55 atoms, 1 k-point, charged cell): 14 to 25 s each on 4 vCPUs (Intel Xeon), summing to 4.3 min.", "Together these used 34 vCPU-hours."]}}